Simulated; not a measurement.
{"formula": "Tl2UPu2S6", "space_group": "C2/m", "property": "band gap", "method": {"name": "HSE06, without phonons or spin–orbit coupling", "program": "dft", "known_error": "We have no test on such magnets, and in our tests on four magnetic dioxides of actinides HSE06 missed the measured gap by 0.3 eV on average."}, "notes": ["Spin–orbit coupling, which is left out, splits a partly filled f shell, and may change this gap markedly.", "Coordinates of k are in the reciprocal axes of the conventional cell.", "The remaining notes are on the crystal's structure and ground state.", "A partly filled 5f shell has several states in r²SCAN, and a calculation can end in one that is up to 0.1 eV per atom above the lowest, with another gap and another ranking of the magnetic orders.", "The ground state's moments on uranium and plutonium are the spins alone, without the orbital moments that spin–orbit coupling brings. The real moments on uranium and plutonium, and their order, may be quite different, or they may vanish.", "r²SCAN puts the filled 5f levels of uranium and plutonium too high and the empty ones too low, so the real gap may be much wider than r²SCAN's.", "r²SCAN+rVV10 can choose the wrong magnetic order, or give one to a crystal that really has none."], "caution": "Some of these results are doubtful; see the notes after them.", "values": {"band_gap_eV": 2.06, "gap_type": "direct", "valence_top_at": "zone-boundary point k = (0, 0, 0.5)", "conduction_bottom_at": "zone-boundary point k = (0, 0, 0.5)", "least_direct_gap_eV": 2.06, "band_gap_with_spin_orbit_eV": null}, "structure": {"cell": {"a": 7.074, "b": 12.232, "c": 7.709, "beta": 108}, "sites": [["Tl", "4g", 0, 0.1699, 0], ["U", "2c", 0, 0, 0.5], ["Pu", "4h", 0, 0.3353, 0.5], ["S", "4i", 0.2572, 0, 0.2992], ["S", "8j", 0.2278, 0.1627, 0.6957]], "relaxed_in": "r²SCAN+rVV10", "starting_structure": "a calculated one from the Alexandria database"}, "ground_state": {"method": "r²SCAN+rVV10", "program": "dft", "energy_above_hull_meV_per_atom": 56, "band_gap_eV": 0.24, "band_gap_with_spin_orbit_eV": 0.19, "magnetic_order": "ferromagnetic"}, "notes_on_the_results": {"notes": ["Both edges belong to the majority spin.", "The conduction bands are as low at the zone-boundary point k = (0.5, 0.5, 0), to within 0.01 eV.", "HSE06's state is the lower of two that were found with the d or f orbitals filled differently, by 1 meV per atom.", "HSE06 with spin–orbit coupling isn't set up here for magnets. The change that the coupling makes in r²SCAN+rVV10 would leave a gap of 2.02 eV, but what it does to this partly filled shell there needn't hold in HSE06.", "The remaining notes are on the crystal's structure and ground state.", "The gap depends on the magnetic order: on the k-points of the final runs in r²SCAN+rVV10, an order with opposed spins at +1.5 meV per U or Pu atom has a gap about 0.5 eV wider than the given order's."]}, "run_times": {"this_property": ["HSE06 single point with band energies, 2 runs (11 atoms, 3×3×3 k-mesh, bands at 8 k-points, spin-polarised): 18 to 27 min each on 16 vCPUs.", "PBEsol+U single point, 2 runs (11 atoms, 8 k-points, spin-polarised): 22 to 88 s each on 4 vCPUs (Intel Xeon).", "PBEsol+U search for the lowest filling of the orbitals (11 atoms, 8 k-points, spin-polarised, light settings): 4.1 min on 4 vCPUs (Intel Xeon).", "Together these used 13 vCPU-hours."]}}